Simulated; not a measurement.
{"formula": "C16H17ClO", "space_group": "P-1", "property": "spin–orbit splittings at the band edges", "method": {"name": "r²SCAN with spin–orbit coupling", "program": "dft", "known_error": "In our tests on 11 semiconductors with no atom heavier than tellurium, r²SCAN's split-off energies were typically 5% under the measured ones (in Carrier and Wei, arXiv:cond-mat/0403409), while its gaps are usually too narrow, and its spin splittings have had only one test against measurement (Sakano et al., arXiv:1205.3005)."}, "notes": ["The bands, and so the gap, were made self-consistent with spin–orbit coupling, with no atom moved.", "The crystal has an inversion, which with time reversal keeps every level twofold, so no band's spins are split.", "Coordinates of k are in the reciprocal axes of the conventional cell.", "The remaining notes are on the crystal's structure and ground state.", "In a crystal of molecules, the gap in r²SCAN+rVV10 was typically 35 to 45% narrower than by G₀W₀ in our tests."], "values": {"r²SCAN_gap_without_the_coupling_eV": 3.3, "r²SCAN_gap_with_the_coupling_eV": 3.3, "valence_top_at": "near k = (−0.48, 0.04, 0.54)", "conduction_bottom_at": "zone-boundary point k = (0, 0.5, −0.5)", "valence_spin_splitting_meV": 0, "valence_spin_splitting_coefficient_α_eV_Å": 0, "conduction_spin_splitting_meV": 0, "conduction_spin_splitting_coefficient_α_eV_Å": 0}, "structure": {"cell": {"a": 5.174, "b": 9.329, "c": 12.633, "alpha": 92.87, "beta": 93.46, "gamma": 92.83}, "sites": [["C", "2i", -0.006, 0.1463, 0.1547], ["C", "2i", 0.0275, 0.8187, 0.6464], ["C", "2i", 0.0592, 0.2884, 0.6524], ["C", "2i", 0.0582, 0.2724, 0.4528], ["C", "2i", 0.0539, 0.7385, 0.2535], ["C", "2i", 0.0569, 0.7619, 0.4469], ["C", "2i", 0.1316, 0.2099, 0.2579], ["C", "2i", 0.1456, 0.1802, 0.0585], ["C", "2i", 0.1941, 0.3728, 0.2519], ["C", "2i", 0.1906, 0.3438, 0.0512], ["C", "2i", 0.2287, 0.385, 0.4494], ["C", "2i", 0.2885, 0.8184, 0.2573], ["C", "2i", 0.291, 0.8442, 0.447], ["C", "2i", 0.3477, 0.4318, 0.3516], ["C", "2i", 0.3319, 0.4027, 0.1526], ["C", "2i", 0.4071, 0.8725, 0.3534], ["H", "2i", 0.0396, 0.3029, 0.8216], ["H", "2i", 0.0385, 0.9699, 0.8402], ["H", "2i", 0.0208, 0.9328, 0.6297], ["H", "2i", 0.0068, 0.4236, 0.2443], ["H", "2i", 0.0004, 0.3908, 0.0443], ["H", "2i", 0.042, 0.1351, 0.9856], ["H", "2i", 0.198, 0.8089, 0.8545], ["H", "2i", 0.232, 0.8012, 0.6686], ["H", "2i", 0.2424, 0.3503, 0.6576], ["H", "2i", 0.2795, 0.4508, 0.5213], ["H", "2i", 0.3177, 0.1586, 0.2694], ["H", "2i", 0.3329, 0.1303, 0.0646], ["H", "2i", 0.3015, 0.3725, 0.984], ["H", "2i", 0.3641, 0.5492, 0.353], ["H", "2i", 0.3902, 0.884, 0.5214], ["H", "2i", 0.4089, 0.067, 0.6452], ["H", "2i", 0.4519, 0.6021, 0.6503], ["O", "2i", 0.4533, 0.5364, 0.8441], ["Cl", "2i", 0.4375, 0.8495, 0.1404]], "relaxed_in": "r²SCAN+rVV10", "starting_structure": "a measured one from the Crystallography Open Database"}, "ground_state": {"method": "r²SCAN+rVV10", "program": "dft", "energy_above_hull_meV_per_atom": 146, "magnetic_order": "none"}, "notes_on_the_results": {"notes": ["Without the coupling, neither edge is a threefold level that lies clear of the other bands, so no split-off energy is given.", "The remaining notes are on the crystal's structure and ground state.", "Its volume ends 9% smaller than in the measured structure from which it began. The calculation leaves out thermal and zero-point expansion."]}, "run_times": {"this_property": ["r²SCAN single point, 2 runs (70 atoms): 12 s (16 k-points) and 53 s (72 k-points) on 16 vCPUs (Intel Xeon).", "r²SCAN single point with band energies, 3 runs (70 atoms, 16 k-points): from 16 s (bands at 81 k-points) to 24 s (bands at 29 k-points) on 16 vCPUs, summing to 56 s.", "r²SCAN+SOC single point with band energies (70 atoms, 16 k-points, with a search for the band edges over many further k-points): 15 s on 16 vCPUs (AMD EPYC).", "Together these used 36 vCPU-minutes."]}}